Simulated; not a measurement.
{"formula": "Ca5CuZn4", "space_group": "P4/mmm", "property": "Bader charges", "method": {"name": "r²SCAN, with Bader's analysis of the density", "program": "our DFT code", "known_error": "In our tests on over 100 crystals, our DFT code's and VASP's mean charges of an element differed by 0.01 e in the median, and by about 0.3 e at most, in perchlorates, where our DFT code's match a calculation with all the electrons."}, "notes": ["A Bader charge is not an oxidation state: in a salt it's usually smaller, and in an alloy it also counts how the atoms share the space.", "Our own script averages the atoms' charges, and gives any maximum of the density on a bond between two like atoms of a non-metal or metalloid to those atoms.", "Electrons between the atoms, as in an electride, count as an atom's unless the density has a maximum there."], "structure": {"cell": {"a": 3.628, "c": 18.171}, "sites": [["Ca", "1a", 0, 0, 0], ["Ca", "2g", 0, 0, 0.202], ["Ca", "2g", 0, 0, 0.4043], ["Cu", "1d", 0.5, 0.5, 0.5], ["Zn", "2h", 0.5, 0.5, 0.101], ["Zn", "2h", 0.5, 0.5, 0.3025]], "relaxed_in": "r²SCAN", "starting_structure": "a calculated one from the Alexandria database"}, "values": {"mean_charges_e": {"Ca": 1.29, "Cu": -1.34, "Zn": -1.27}, "mean_basin_volumes_Å3": {"Ca": 15.3, "Cu": 31.1, "Zn": 32.9}}, "ground_state": {"method": "r²SCAN", "program": "our DFT code", "energy_above_hull_meV_per_atom": 48, "magnetic_order": "none"}, "run_times": {"this_property": ["Our DFT code, r²SCAN single point with Bader charges (10 atoms, 392 k-points): 31 s on 4 vCPUs (AMD EPYC)."]}}